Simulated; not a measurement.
{"subject": "Diffusion of one W adatom on W(110) with Zn in a quarter of its top layer", "series": ["Adatoms on W(110) with Zn in a quarter of its top layer, in which the adatom changes", "W adatoms on W(110), with a solute in a quarter of its top layer, in which the solute changes"], "substrate": "The cell has W₆₀Zn₄ and one adatom, in 10.95 × 10.95 Å at 109°, and is 22.2 Å high. It was cut from the bcc crystal (a = 3.162 Å in r²SCAN+rVV10), with close-packed rows along x, and its lowest 32 atoms are held. The added element's arrangement is a chosen model, p(2×2), and wasn't compared with others, such as mixed, clustered or misfitted ones. The clean slab was relaxed in each semilocal method, also from one random shake, which found nothing lower by over 0.02 eV. No other reconstruction was tried, whatever the real face does.", "method": {"r²SCAN+rVV10": "Plane-wave PAW in the DFT code, with a cutoff of 450 eV (the middle of a smooth one), 3 × 3 k-points centred on Γ, Gaussian smearing of 0.15 eV extrapolated to zero, and a dipole correction. Spin is collinear, with a free moment. Each site and saddle is converged to 0.03 eV/Å on DFT's own forces, and each saddle's DFT curvature along its path is negative or nearly zero, unless a doubt says otherwise. Forces had an SCF tolerance of 1e-6 eV an atom, which is looser than the default. Each energy had the default, and the program's search for lower electronic states.", "PBEsol": "Converged in the same way at its own lattice constant (-0.2%), with a cutoff of 420 eV. Its points began at r²SCAN+rVV10's, and it had no search of its own for other sites or paths.", "RPBE": "Converged in the same way at its own lattice constant (+1.1%), with a cutoff of 420 eV. Its points began at r²SCAN+rVV10's, and it had no search of its own for other sites or paths.", "search": "The learned potential PET-MAD-S v1.6.0 and then PET-OMat-S v1.0.0, corrected to this case's 22 r²SCAN+rVV10 points, proposed the structures. From 14 unlike places it found 2 sites and traced 4 paths between sites, and 2 exchanges with one surface atom, of which DFT followed the lowest if it came within about 0.6 eV of the hops. Every energy here is DFT's, but which sites a saddle joins, and the stability of each point in other directions, rest on that corrected potential. An exchange that DFT didn't follow can still end far below the adatom's lowest site.", "left_out": "The energies have no zero-point or thermal part, and no spin–orbit coupling. The cell is neutral, and the surface has no defects but those named."}, "known_errors": ["No measurement on a strained, capped, alloyed or partly covered metal was compared. Against 87 measured barriers on flat faces, mostly of metals, r²SCAN+rVV10's median error is 26% (0.08 eV), more often too high than too low, which misses our mark of 20%. Between cases that share an adatom or a substrate and differ by over 0.1 eV, it has the right order in 169 of 186 pairs, with a mean error of 47% of the mean difference. The measurements have errors too, and those of different laboratories sometimes differ severalfold. On the 67 that all three have, the median errors are 25% in r²SCAN+rVV10, 26% in PBEsol and 19% in RPBE.", "Against 26 measured adsorption energies of metal atoms, nearly all on metals, r²SCAN+rVV10's median error is 26% (0.53 eV; always guessing the measured median gives 15%), and it binds too strongly in 21. That misses our mark of 10%.", "A harder search from other starts, begun on another potential, was made for 24 random cases of this sort. It changed none of 31 barriers by over 0.03 eV, and 2 more had a value in only one of the searches. Rearranged structures are only met by chance, and it met one over 0.1 eV below the usual search's lowest in 1 of those cases. In one its lowest site was 1.6 eV (20%) higher.", "In 15 random cases on flat metals, two more layers with a finer k-mesh and more vacuum changed barriers by a mean of 0.01 eV (2% of their mean size) and at most 0.03 eV, and adsorption energies by a mean of 0.04 eV (1% or less of their mean size) and at most 0.14 eV. In 1 case the larger cell gave no barrier. In one more the two cells' lowest sites were unlike structures, 2.8 eV apart.", "In 11 random cases on flat metals, a wider cell changed barriers by a mean of 0.01 eV (3% of their mean size) and at most 0.07 eV, and adsorption energies by a mean of 0.04 eV (1% of their mean size) and at most 0.11 eV. In one more the two cells' lowest sites were unlike structures, 1.1 eV apart."], "meanings": "An adsorption energy is from the clean slab and the free atom, and is negative where the atom binds. A barrier for hopping is the highest saddle on the lowest route that was found from the adatom's lowest site to a copy of it, less that site's energy. A structure counts as rearranged, and not as a site, if an atom of the slab has left its place, or if the adatom lies over 2 Å below where it would touch the slab from above (by covalent radii).", "energies_eV": {"barrier for hopping, in the easiest direction": {"r²SCAN+rVV10": 1.851, "PBEsol": 1.854, "RPBE": 1.911}, "adsorption energy": {"r²SCAN+rVV10": -6.81, "PBEsol": -7.623, "RPBE": -6.393}}, "agreement_between_methods": ["The barrier for hopping spans 0.060 eV among these 3 methods, or 3% of their mean size.", "The adsorption energy spans 1.230 eV among these 3 methods, or 18% of their mean size.", "They agree on the sign of each energy that more than one of them gives."], "rates_per_second": {"about": "At 25, 100, 250 and 400 °C, for crossing one copy of that saddle from the site that its barrier counts from, by transition-state theory with no tunnelling or recrossing. Every method takes r²SCAN+rVV10's prefactors, which treat the adatom alone, on a held slab, as a quantum harmonic oscillator. The prefactors haven't been checked against measurements, and an error of 0.1 eV in a barrier changes a rate 49-fold at 25 °C and 5.6-fold at 400 °C.", "hopping, in the easiest direction": {"prefactor": "2.3e12, 2.3e12, 2.3e12, 2.3e12 (from vibrations of 2.3, 3.3 and 5.8 THz at the site, and 3.5 and 5.4 THz across the saddle)", "r²SCAN+rVV10": "1.2e-19, 2.3e-13, 3.4e-6, 3.2e-2", "PBEsol": "1.1e-19, 2.1e-13, 3.2e-6, 3.0e-2", "RPBE": "1.1e-20, 3.6e-14, 8.9e-7, 1.1e-2", "fastest_over_slowest": "10, 6.5, 3.8, 2.8"}}, "routes_in_r²SCAN+rVV10": {"barrier for hopping, in the easiest direction": "Routes of this height span the whole plane. On the corrected potential one of them has 2 moves, of 3.1 and 2.5 Å, and advances by (-1.8, 5.2) Å."}, "sites_and_saddles_in_r²SCAN+rVV10": {"lowest site": {"place": "0.3 Å from a long bridge (the lattice's own site)", "nearest_neighbours_A": "2 W at 2.44, 1 W at 2.63", "height_over_the_clean_slab's_outermost_atom_A": 1.56, "most_displaced_atom_of_the_slab": "Zn, by 0.18 Å", "adatom's_Bader_charge_e": -0.2, "adatom's_Hirshfeld_moment_muB": 0.0, "change_in_the_work_function_eV": -0.44, "atoms_around_the_adatom_A": "W 0.00 0.00 0.00; W -0.64 -1.50 -1.82; W 1.20 1.11 -1.82; W -1.59 1.12 -1.77; Zn 2.07 -1.47 -1.38; W 0.30 -0.21 -3.97; Zn -3.42 -1.50 -1.58; Zn 0.27 3.72 -1.58"}, "saddle of the hop": {"energy_over_the_lowest_site_eV": 1.851, "place": "0.2 Å from a short bridge", "nearest_neighbours_A": "1 W at 2.33, 1 Zn at 2.41", "height_over_the_clean_slab's_outermost_atom_A": 1.53, "most_displaced_atom_of_the_slab": "Zn, by 0.45 Å", "adatom's_Bader_charge_e": -0.09, "adatom's_Hirshfeld_moment_muB": 0.54, "cell's_moment_muB": 0.65, "change_in_the_work_function_eV": -0.4, "adatom's_rough_share_of_the_motion_along_the_path": 0.86, "atoms_around_the_adatom_A": "W 0.00 0.00 0.00; W -1.53 0.17 -1.75; Zn 1.52 0.12 -1.86; W -0.59 -2.36 -1.73; W 0.31 2.50 -1.68; W 2.13 -2.48 -1.76; W -2.45 2.77 -1.78; W 0.29 -1.14 -3.94"}, "other site 1": {"energy_over_the_lowest_site_eV": 0.358, "place": "a long bridge (the lattice's own site)", "nearest_neighbours_A": "1 W at 2.44, 1 Zn at 2.48, 2 W at 2.59", "height_over_the_clean_slab's_outermost_atom_A": 1.37, "most_displaced_atom_of_the_slab": "Zn, by 0.38 Å", "adatom's_Bader_charge_e": -0.18, "adatom's_Hirshfeld_moment_muB": 0.0, "change_in_the_work_function_eV": -0.4, "atoms_around_the_adatom_A": "W 0.00 0.00 0.00; W -1.04 -1.47 -1.64; Zn 1.15 1.63 -1.46; W 1.76 -1.12 -1.54; W -1.64 1.28 -1.54; W 0.03 0.04 -3.75"}}, "clean_surface": {"work_function_eV": {"r²SCAN+rVV10": 4.83, "PBEsol": 4.78, "RPBE": 4.55}, "top_layer's_d_band_centre_from_the_Fermi_level_eV": {"r²SCAN+rVV10": {"W": 0.06, "Zn": -6.69}}}, "free_atom": {"moment_muB": {"r²SCAN+rVV10": 6.0, "PBEsol": 6.0, "RPBE": 6.0}, "note": "Each is that method's lowest state, while the real atom has 4 unpaired electrons (by ASE's table)."}, "run_times": ["r²SCAN+rVV10 relaxation of a bulk metal in the DFT code (1 atoms): 9 s on 8 vCPUs (AMD EPYC).", "r²SCAN+rVV10 relaxation of a clean slab (64 atoms): 457 s on 16 vCPUs (AMD EPYC).", "search for sites and paths on the learned potential PET-MAD-S v1.6.0 (65 atoms): 422 s on 8 vCPUs (AMD EPYC).", "r²SCAN+rVV10 single points that steer the search in the DFT code, 8 runs (65 atoms): 153 to 385 s each on 16 vCPUs (AMD EPYC, AMD EPYC 9755, Intel Xeon, Intel Xeon 6975P-C).", "search for sites and paths on the learned potential PET-OMat-S v1.0.0, corrected to the DFT points so far, 3 runs (65 atoms): 119 to 289 s each on 8 vCPUs (AMD EPYC).", "r²SCAN+rVV10 points that settle a minimum, and its search for lower states, in the DFT code, 2 runs (65 atoms): 571 to 1,582 s each on 16 vCPUs (Intel Xeon).", "r²SCAN+rVV10 points that settle a saddle, and its search for lower states, in the DFT code (65 atoms): 965 s on 16 vCPUs (Intel Xeon).", "r²SCAN+rVV10 single point of a clean slab, with the search for lower states, in the DFT code (64 atoms): 412 s on 16 vCPUs (AMD EPYC).", "r²SCAN+rVV10 states of a free atom in the DFT code (1 atoms): 31 s on 8 vCPUs (AMD EPYC).", "r²SCAN+rVV10 single points for the adatom's vibrations in the DFT code, 2 runs (65 atoms): 297 to 805 s each on 16 vCPUs (Intel Xeon, Intel Xeon 6975P-C).", "PBEsol relaxation of a bulk metal in the DFT code (1 atoms): 8 s on 8 vCPUs (AMD EPYC).", "PBEsol relaxation of a clean slab, 2 runs (64 atoms): 33 to 266 s each on 16 vCPUs (AMD EPYC).", "PBEsol single point of a clean slab, with the search for lower states, in the DFT code (64 atoms): 463 s on 16 vCPUs (Intel Xeon).", "PBEsol states of a free atom in the DFT code (1 atoms): 13 s on 8 vCPUs (AMD EPYC).", "PBEsol points that settle a minimum, and its search for lower states, in the DFT code (65 atoms): 432 s on 16 vCPUs (Intel Xeon).", "PBEsol points that settle a saddle, and its search for lower states, in the DFT code (65 atoms): 763 s on 16 vCPUs (Intel Xeon 6975P-C).", "RPBE relaxation of a bulk metal in the DFT code (1 atoms): 7 s on 8 vCPUs (AMD EPYC).", "RPBE relaxation of a clean slab, 2 runs (64 atoms): 71 to 287 s each on 16 vCPUs (Intel Xeon).", "RPBE single point of a clean slab, with the search for lower states, in the DFT code (64 atoms): 691 s on 16 vCPUs (Intel Xeon).", "RPBE states of a free atom in the DFT code (1 atoms): 13 s on 8 vCPUs (AMD EPYC).", "RPBE points that settle a minimum, and its search for lower states, in the DFT code (65 atoms): 380 s on 16 vCPUs (Intel Xeon 6975P-C).", "RPBE points that settle a saddle, and its search for lower states, in the DFT code (65 atoms): 883 s on 16 vCPUs (Intel Xeon)."]}